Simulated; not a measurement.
{"formula": "LaCuAl6", "space_group": "P4/mmm", "property": "orbital make-up of the electronic states", "method": {"name": "r²SCAN, with Löwdin's projections of the states", "program": "our DFT code", "known_error": "In our tests on 61 crystals, our DFT code and VASP agreed within 0.05 eV on a centre and 1 point on a share nine times in ten, but another choice of orbitals often changes a share by 10 to 60% of itself, and typically moves a centre by 0.1 eV, or by 0.3 for an early metal's d and 0.7 for a metal's p."}, "notes": ["Our DFT code projects the states on free atoms' orbitals, made orthogonal by Löwdin's method, and our own script averages over energy, so counts and shares are approximate.", "A shell's centre is the mean energy of the middle 80% of its filled states, over all its element's atoms, and its marks are the means around their 10% and 90% points. Its count includes its share of the bonds, so a formally empty shell has one too.", "Energies are from the Fermi level, and states are counted down to −12 eV, or −17 for La 5d and Al 3p. A shell may have gaps between its marks, so its centre is a mean and needn't be a level. Weight in a distant band can pull a mark far out, and the centre too.", "Densities of states are of both spins, and are converged to about 5%, except beside narrow peaks and in dips. Those at the Fermi level are averaged over about 0.1 eV, so beside a steep edge they take in its tail.", "The rest of the states lies in shells that aren't named, such as most elements' outer s, or in no orbital, as between the atoms. Most metals' empty p shells aren't projected on, so their neighbours' counts and shares take in part of that weight.", "The d shell of La is wide enough to take in part of the neighbours' states, so its weight in the filled states and at the Fermi level can be too high.", "The f shell of La is empty in the free atom, so its count is mixed in from other states, and its weight in the filled states and at the Fermi level depends much on the projection."], "values": {"filled_shells": {"La 5d": {"electrons_per_atom": 2.2, "centre_eV": -2.74, "lower_mark_eV": -6.5, "upper_mark_eV": -0.8}, "La 4f": {"electrons_per_atom": 0.2, "centre_eV": -1.44, "lower_mark_eV": -4.3, "upper_mark_eV": -0.2}, "Cu 3d": {"electrons_per_atom": 9.7, "centre_eV": -4.39, "lower_mark_eV": -5.1, "upper_mark_eV": -3.4}, "Al 3p": {"electrons_per_atom": 2.2, "centre_eV": -3.6, "lower_mark_eV": -7.5, "upper_mark_eV": -1.1}}, "states_at_the_fermi_level_per_eV_per_atom": 0.25, "mean_states_per_eV_per_atom_in_ranges_from_the_fermi_level": {"−1.5 to 0 eV": 0.26, "−0.3 to 0 eV": 0.25, "0 to 0.3 eV": 0.23, "0 to 1.5 eV": 0.56}, "shares_at_the_fermi_level_percent": {"Al 3p": 48, "La 5d": 15, "La 4f": 7, "Cu 3d": 3, "the rest": 27}, "states_at_the_fermi_level_per_eV_per_atom_of_its_element": {"La 5d": 0.3, "La 4f": 0.14, "Cu 3d": 0.057, "Al 3p": 0.16}}, "structure": {"cell": {"a": 4.337, "c": 8.164}, "sites": [["La", "1a", 0, 0, 0], ["Cu", "1b", 0, 0, 0.5], ["Al", "2h", 0.5, 0.5, 0.1539], ["Al", "4i", 0, 0.5, 0.3365]], "relaxed_in": "r²SCAN", "starting_structure": "a calculated one from the Alexandria database"}, "ground_state": {"method": "r²SCAN", "program": "our DFT code", "energy_above_hull_meV_per_atom": 10, "magnetic_order": "none"}, "notes_on_the_results": {"notes": ["Within 1.5 eV of the Fermi level the density of states, per eV and atom and averaged over about 0.1 eV, is highest (0.78) at +1.45 eV. Within 1.5 eV of the Fermi level it is lowest (0.21) at −0.40 eV."]}, "run_times": {"this_property": ["Our DFT code, r²SCAN single point with density of states (8 atoms, 320 k-points, 1,800-point k-mesh for the density of states): 10 s on 16 vCPUs (AMD EPYC)."]}}